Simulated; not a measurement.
{"series": "The asymmetric 24.7° tilt boundary about [110], (-6 6 5)/(-7 7 1) in cubic conductors", "what_changes": "the conductor", "about": "These values are gathered from the members' own records, and the series may have further members that aren't given here. A pair of members is compared in the methods that have both. The methods disagree on it if two put it in opposite orders, each by more than any stated margin, and it's otherwise too close to tell if one is within that margin. Signs are counted likewise. A percentage is null where the mean size is within the margin. Agreement between methods doesn't show that they're right.", "quantities": [{"quantity": "the specific resistance at 300 K, in fΩ m²", "methods_and_checks": [{"for": ["Cu (fcc)", "Mo (bcc)"], "about": "Plane-wave DFT, of one flat boundary in a small repeat, which r²SCAN relaxed from learned potentials' proposals. A resistance is from the Landauer transmission, and leaves out the perfect crystals' ballistic one. This method missed its lab check. As a share of what measured polycrystals show for each boundary crossed, which is itself uncertain by up to twofold, the median resistance of three to five clean general boundaries was about 110% in Al, 30% in Cu and 30% in Ni. Against less certain measurements it was about 110% in Ag, 50% in Au and 90% in Mo. In Zn the search gave too few boundaries to compare. Earlier studies by this method missed too, as real boundaries in bulk metals resisted more than the calculated ones. These energies haven't been compared with measurements."}, {"for": ["NiAl (CsCl type)", "RuAl (CsCl type)"], "about": "Plane-wave DFT, of one flat boundary in a small repeat, which r²SCAN relaxed from learned potentials' proposals. A resistance is from the Landauer transmission, and leaves out the perfect crystals' ballistic one. We found no usable measurement of the resistance of a boundary or fault in such a compound. On elemental metals' clean boundaries this method missed its lab check, as in earlier studies, since real polycrystals resisted up to several times as much. These energies haven't been compared with measurements."}], "members": [{"member": "Cu (fcc)", "note": "Atoms in the middle between the two boundaries lie up to 0.2 Å from the crystal's sites, so the junction is strained where it meets the perfect crystals, and a longer cell may give other values. In PBEsol: a crystal's potential in the slab strays from its bulk's by over 0.15 eV somewhere, so the slab may be too short.", "r²SCAN": 0.223, "PBEsol": 0.222, "LAK": 0.23}, {"member": "Mo (bcc)", "r²SCAN": 0.885, "PBEsol": 0.839, "LAK": 0.939}, {"member": "NiAl (CsCl type)", "note": "Fewer than two of the independent searches ended on a form that r²SCAN puts within 0.03 J/m² of this one, so a lower one may well exist. In r²SCAN another form, within 0.03 J/m² of this one, resists 14% less.", "r²SCAN": 0.771, "PBEsol": 0.744, "LAK": 0.811}, {"member": "RuAl (CsCl type)", "r²SCAN": 1.14, "PBEsol": 1.09, "LAK": 1.21}], "agreement": {"margin": 0.04, "all methods": {"on_each_member's_sign": {"agree": 4, "disagree": 0}, "on_each_pair's_order": {"agree": 6, "disagree": 0}}, "PBEsol against r²SCAN": {"on_each_member's_sign": {"agree": 4, "disagree": 0}, "on_each_pair's_order": {"agree": 6, "disagree": 0}, "mean_difference": -0.031, "mean_absolute_difference_as_percent_of_the_mean_size": 4.1, "mean_absolute_difference_in_changes_between_members_as_percent_of_their_mean_size": 5.8}, "LAK against r²SCAN": {"on_each_member's_sign": {"agree": 4, "disagree": 0}, "on_each_pair's_order": {"agree": 6, "disagree": 0}, "mean_difference": 0.0428, "mean_absolute_difference_as_percent_of_the_mean_size": 5.7, "mean_absolute_difference_in_changes_between_members_as_percent_of_their_mean_size": 7.1}}}, {"quantity": "the energy, in J/m²", "methods_and_checks": [{"for": ["Cu (fcc)", "Mo (bcc)"], "about": "Plane-wave DFT, of one flat boundary in a small repeat, which r²SCAN relaxed from learned potentials' proposals. A resistance is from the Landauer transmission, and leaves out the perfect crystals' ballistic one. This method missed its lab check. As a share of what measured polycrystals show for each boundary crossed, which is itself uncertain by up to twofold, the median resistance of three to five clean general boundaries was about 110% in Al, 30% in Cu and 30% in Ni. Against less certain measurements it was about 110% in Ag, 50% in Au and 90% in Mo. In Zn the search gave too few boundaries to compare. Earlier studies by this method missed too, as real boundaries in bulk metals resisted more than the calculated ones. These energies haven't been compared with measurements."}, {"for": ["NiAl (CsCl type)", "RuAl (CsCl type)"], "about": "Plane-wave DFT, of one flat boundary in a small repeat, which r²SCAN relaxed from learned potentials' proposals. A resistance is from the Landauer transmission, and leaves out the perfect crystals' ballistic one. We found no usable measurement of the resistance of a boundary or fault in such a compound. On elemental metals' clean boundaries this method missed its lab check, as in earlier studies, since real polycrystals resisted up to several times as much. These energies haven't been compared with measurements."}], "members": [{"member": "Cu (fcc)", "note": "Atoms in the middle between the two boundaries lie up to 0.2 Å from the crystal's sites, so the junction is strained where it meets the perfect crystals, and a longer cell may give other values. In PBEsol: a crystal's potential in the slab strays from its bulk's by over 0.15 eV somewhere, so the slab may be too short.", "r²SCAN": 0.88, "PBEsol": 0.92, "RPBE": 0.71}, {"member": "Mo (bcc)", "r²SCAN": 2.07, "PBEsol": 2.03, "RPBE": 1.86}, {"member": "NiAl (CsCl type)", "note": "Fewer than two of the independent searches ended on a form that r²SCAN puts within 0.03 J/m² of this one, so a lower one may well exist. In r²SCAN another form, within 0.03 J/m² of this one, resists 14% less.", "r²SCAN": 1.37, "PBEsol": 1.27, "RPBE": 1.14}, {"member": "RuAl (CsCl type)", "r²SCAN": 1.69, "PBEsol": 1.69, "RPBE": 1.51}], "agreement": {"margin": 0.03, "all methods": {"on_each_member's_sign": {"agree": 4, "disagree": 0}, "on_each_pair's_order": {"agree": 6, "disagree": 0}}, "PBEsol against r²SCAN": {"on_each_member's_sign": {"agree": 4, "disagree": 0}, "on_each_pair's_order": {"agree": 6, "disagree": 0}, "mean_difference": -0.025, "mean_absolute_difference_as_percent_of_the_mean_size": 3.0, "mean_absolute_difference_in_changes_between_members_as_percent_of_their_mean_size": 11.8}, "RPBE against r²SCAN": {"on_each_member's_sign": {"agree": 4, "disagree": 0}, "on_each_pair's_order": {"agree": 6, "disagree": 0}, "mean_difference": -0.197, "mean_absolute_difference_as_percent_of_the_mean_size": 13.1, "mean_absolute_difference_in_changes_between_members_as_percent_of_their_mean_size": 5.4}}}]}